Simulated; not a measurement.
{"formula": "LaYbO3", "space_group": "Pnma", "property": "phonon spectrum", "method": {"name": "harmonic phonons by finite displacements in r²SCAN", "program": "The DFT code for the forces and phonopy 4.13 for the interpolation, with our own scripts for the force constants and sums", "known_error": "Our tests against measurement had no spectrum whose electrons changed their state."}, "notes": ["Wavevectors q are in the reciprocal axes of the conventional cell.", "The values leave out spin–orbit coupling.", "The remaining notes are on the crystal's structure and ground state.", "r²SCAN binds trivalent Yb too weakly, by about 0.6 eV for each Yb atom beyond its usual error, and divalent YbCl₂ by 0.4, in our tests against measurement. It also puts Yb's filled 4f levels too high, which narrows the gap of a compound of divalent Yb or closes it.", "Beside the open 4f shell of trivalent Ce, Eu or Yb, the gap in r²SCAN usually opens at the 4f levels, and was 4 to 8 times too narrow in our tests on five oxides.", "With spin–orbit coupling a gap in r²SCAN is usually too narrow, so it needn't be nearer the real one than the gap without.", "r²SCAN can choose the wrong magnetic order, or give one to a crystal that really has none."], "caution": "Some of these results are doubtful; see the notes after them.", "values": {"has_imaginary_modes": null, "highest_frequency_cm-1": null, "mean_frequency_cm-1": null, "zero_point_energy_meV_per_atom": null, "vibrational_entropy_J_per_K_mol_atoms": null, "isochoric_heat_capacity_J_per_K_mol_atoms": null}, "structure": {"cell": {"a": 6.015, "b": 8.406, "c": 5.835}, "sites": [["La", "4c", 0.0491, 0.25, 0.4845], ["Yb", "4a", 0, 0, 0], ["O", "4c", 0.4452, 0.25, 0.6225], ["O", "8d", 0.1975, 0.5658, 0.6966]], "relaxed_in": "r²SCAN", "starting_structure": "a calculated one from the Materials Project"}, "ground_state": {"method": "r²SCAN", "program": "dft", "energy_above_hull_meV_per_atom": 0, "magnetic_order": "ferromagnetic", "kind_of_order_is_decided_in_this_method": false}, "notes_on_the_results": {"notes": ["The spectrum isn't settled, since shifts of the atoms by about 0.003 Å changed the energy or the moments by more than harmonic forces allow.", "So the following numbers, which the forces give all the same, don't count as values. They may be far off, and show neither that the crystal is stable nor that it would distort. They were found by frozen waves at 8 distinct wavevectors, interpolated by phonopy from a superlattice that is at least 11 Å across. The lowest mode is 39i cm⁻¹ at q = (0, 1/2, 1/2).", "At Γ the optical modes are at 25i, 20i, 75, 78, 83, 88, 99, 106, 107, 110, 114, 119, 127, 137, 143, 144, 154, 156, 165, 166, 178, 180, 198, 202, 207, 215, 219, 226, 242, 253, 255, 257, 293, 297, 299, 310, 325, 338, 360, 380, 381, 399, 400, 424, 436, 438, 444, 445, 452, 463, 465, 470, 482, 489, 559, 611 and 621 cm⁻¹. That is without the field of a longitudinal wave, which raises no mode above the highest. No mode elsewhere is higher.", "On the zone's boundary, where a wave doubles the cell, the lowest mode at each point is 39i cm⁻¹ at q = (0, 1/2, 1/2), 40 cm⁻¹ at q = (1/2, 0, 1/2), 55 cm⁻¹ at q = (0, 1/2, 0), 56 cm⁻¹ at q = (0, 0, 1/2), 58 cm⁻¹ at q = (1/2, 0, 0), 59 cm⁻¹ at q = (1/2, 1/2, 0) and 76 cm⁻¹ at q = (1/2, 1/2, 1/2).", "With every imaginary mode, which is 0.2% of all, taken as a real one of the same size, the sums over the zone give a mean frequency of 268 cm⁻¹, a zero-point energy of 49.8 meV per atom, and at 298 K an entropy of 26.0 and a heat capacity of 21.1 J/(K·mol of atoms). The lowest gap in the spectrum runs from 500 to 537 cm⁻¹.", "The remaining notes are on the crystal's structure and ground state.", "The crystal's relaxation began in space group Pna2_1 with 20 atoms in the primitive cell, and ended within 0.03 Å of the higher symmetry of space group Pnma.", "The magnetic order is undecided, since the lowest states are too close to rank with confidence.", "The gap depends on the order: in r²SCAN and on the same k-points, another state, with opposed spins and no net moment, has a gap that is 0.10 eV wider."]}, "run_times": {"this_property": ["r²SCAN single point, 6 runs (spin-polarised): from 3.0 min (20 atoms, 192 k-points) to 67 min (40 atoms, 96 k-points) on 16 vCPUs (AMD EPYC), summing to 3.3 h.", "r²SCAN single point, 75 runs (spin-polarised): from 7.8 min (20 atoms, 192 k-points) to 2.7 h (40 atoms, 96 k-points) on 32 vCPUs, summing to 52 h.", "r²SCAN single point, with its SCF unconverged, 121 runs (spin-polarised): from 11 min (20 atoms, 192 k-points) to 2.1 h (40 atoms, 96 k-points) on 16 vCPUs, summing to 97 h.", "PBEsol+U single point, 4 runs (20 atoms, spin-polarised): from 32 s (24 k-points, light settings) to 3.6 min (36 k-points) on 4 vCPUs (AMD EPYC), summing to 6.4 min.", "PBEsol+U single point (20 atoms, 150 k-points, spin-polarised): 50 s on 16 vCPUs (AMD EPYC).", "PBEsol+U search for the lowest filling of the orbitals, 2 runs (20 atoms, 8 k-points, spin-polarised, light settings): 26 s to 3.1 min each on 4 vCPUs (AMD EPYC).", "PBEsol+U relaxation (20 atoms, 36 k-points, spin-polarised, 8 steps): 3.9 min on 16 vCPUs (AMD EPYC).", "PBEsol+U single point with band energies, 2 runs (20 atoms, 150 k-points, spin-polarised): 48 s (bands at 72 k-points) and 62 s (bands at 11 k-points) on 16 vCPUs (AMD EPYC).", "PBEsol+U DFPT permittivity and Born charges with their ground state (20 atoms, 72 k-points, spin-polarised): 9.3 min on 16 vCPUs (AMD EPYC).", "phonopy, phonon spectrum and thermal properties from given force constants (20 atoms): 5 s on 4 vCPUs (AMD EPYC).", "Together these used 3258 vCPU-hours."]}}